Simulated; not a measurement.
{"title": "The residual resistivity of NiSi (MnP type) with Si on sites of Ni, 12.0 for each 100 of all its sites, which is 24% of its Ni sites", "composition, at.%": {"Ni": 38.0, "Si": 62.0}, "the perfect crystal": "NiSi (MnP type), Pnma (62)", "series": ["The residual resistivity of NiSi (MnP type) with Si on sites of Ni", "The residual resistivity of NiSi (MnP type) with defects, about 12 for each 100 of all the crystal's sites", "The residual resistivity of silicides with Si on sites of the other element, about 12 for each 100 of all the crystal's sites"], "method": "The Kubo–Greenwood formula, summed by our own script on the levels and velocities of plane-wave PAW DFT in VASP 6.6.1, in r²SCAN, PBEsol and LDA, all on structures that PBEsol relaxed at 400 eV on 2×2×2 k-points. Each method has one self-consistent run on each cell, on 8 other inequivalent k-points, at 400 eV, with a Gaussian smearing of 0.1 eV and the PBE PAW datasets Si and Ni. These cells have no spin, since PBEsol, begun with parallel moments, had kept none over 0.15 μB by the end of its relaxation, though its iterations can lose weak ones. A periodic cell conducts perfectly by itself, so each one's conductivity, as a mean over directions, was summed with an added scattering rate η of 0.1 to 0.5 eV (a Lorentzian's half width), and fitted to 1/(ρ + aη) + cη. The result is the cells' mean ρ, and the extrapolation is our own. The atoms are at rest, so it leaves out phonons, as well as grain boundaries, surfaces, spin–orbit coupling and localisation beyond the cell.", "structures found by": "Three supercells of different shapes each had 96 Ni and 96 Si sites. In each, 23 random Ni atoms were replaced by Si. Each cell was shaken and relaxed on the learned potential PET-MAD, and PBEsol then relaxed its atoms and its cell. The disorder is frozen in, and wasn't annealed. We didn't calculate whether the crystal would hold so much, or would hold it in this form, so a real film may instead have other defects, clusters or a second phase.", "our tests": "We compared about 680 of our results with about 3 defects for each 100 sites, in PBEsol, with the dilute limit by another method and program, which they needn't match exactly. In hosts with ample carriers, about 530 defects with no spin gave a median of 0.99 times that limit, with four fifths between 0.78 and 1.22 times, and all between 0.3 and 2.5. Another 70 weak scatterers, whose limit is under 5 µΩ·cm, gave 0.8 to 2.3 times, and 34 that were run with spin 0.2 to 1.9. In semimetals and other hosts with few carriers, 46 gave 0.1 to 3.3 times. That leaves out the cases that we call unresolved and ten whose guests lay in another place, and no larger amount was compared. The functionals share these errors, so their spread is no bound on them.", "lab check": "This method narrowly passed its lab check on crystals. r²SCAN (or PBEsol, for three with moments) was off by a factor of 1.32 on average, where our limit for passing is 1.35, against the measured residual resistivities of 21 crystals with 2 to 26% of vacancies or solutes. It gave 0.6 to 1.3 times the measured value, but 3.5 times for one nitride whose perfect crystal is unstable. It put in the right order all ten pairs that differ only in amount, and whose measured values differ by over 20%. None had interstitials or exchanged atoms, and none was of NiAl, TiN, Ru, Mo, Rh or Ir.", "doubts": ["Some of these results are doubtful; see the notes after them."], "results": {"r²SCAN": {"the residual resistivity, in µΩ·cm": 86.6, "the same from each cell alone, µΩ·cm": [80.4, 79.1, 100], "the same from η of 0.2 to 0.6 eV, µΩ·cm": 88.2, "the same for the perfect crystal, which should give zero, µΩ·cm": 0.9, "states at the Fermi level, per eV and atom": 0.33, "the perfect crystal's states there": 0.26}, "PBEsol": {"the residual resistivity, in µΩ·cm": 82.3, "the same from each cell alone, µΩ·cm": [77.5, 74.6, 94.7], "the same from η of 0.2 to 0.6 eV, µΩ·cm": 83.6, "the same for the perfect crystal, which should give zero, µΩ·cm": 1.0, "states at the Fermi level, per eV and atom": 0.35, "the perfect crystal's states there": 0.27}, "LDA": {"the residual resistivity, in µΩ·cm": 81.4, "the same from each cell alone, µΩ·cm": [77.1, 73.5, 93.6], "the same from η of 0.2 to 0.6 eV, µΩ·cm": 82.8, "the same for the perfect crystal, which should give zero, µΩ·cm": 0.9, "states at the Fermi level, per eV and atom": 0.35, "the perfect crystal's states there": 0.27}}, "the methods' range, as % of their mean": 6, "the resistivity over the number of defects for each 100 of all the sites, µΩ·cm": {"r²SCAN": 7.2, "PBEsol": 6.9, "LDA": 6.8}, "each element's rough share of the states at the Fermi level within the atoms' spheres, in r²SCAN, %": {"Ni": 70, "Si": 30}, "the relaxed cells, in PBEsol": {"density, g/cm³": 5.08, "the perfect crystal's density, g/cm³": 6.09, "swelling over the perfect crystal with as many sites, % by volume (unsure by 0.5 points or more)": 9.7, "the largest principal strain of any cell against the perfect crystal, at equal volumes, % (unsure by up to 2 points)": 11.8, "rms move of the atoms from their sites, Å": 0.4, "shortest and typical distance from an atom of the first element to the nearest of the second, Å": {"Ni–Ni": [2.31, 2.41], "Ni–Si": [2.17, 2.26], "Si–Si": [2.37, 2.48]}}, "the first cell": {"vectors, Å": [[-0.009, 7.167, -12.492], [-9.354, -7.097, -6.209], [-9.352, 7.103, 6.203]], "atoms, Å": [["Si", -11.7, 0.81, -1.65], ["Si", -12.91, 0.87, -5.78], ["Si", -12.94, 2.79, -2.66], ["Si", -10.39, 2.72, -0.59], ["Si", -10.44, 0.88, -3.81], ["Si", -14.02, 8.01, -7.66], ["Si", -11.65, 2.76, 1.57], ["Si", -12.87, 0.88, 0.48], ["Si", -12.96, 9.84, -8.85], ["Si", -10.53, 9.72, -6.69], ["Si", -10.59, 7.92, -9.85], ["Si", -11.67, 4.39, -7.82], ["Si", -12.72, 4.51, -12.14], ["Si", -12.78, 6.27, -8.85], ["Si", -10.53, 6.4, -6.6], ["Si", -10.33, 4.62, -9.96], ["Si", -12.96, 4.45, -5.58], ["Si", -12.91, 6.24, -2.62], ["Si", -10.59, 6.39, -0.43], ["Si", -10.63, 4.39, -3.78], ["Si", -11.69, 11.71, -7.98], ["Si", -13.03, 4.56, 0.4], ["Si", -3.54, -0.7, -2.66], ["Si", -1.07, 6.4, -12.78], ["Si", -10.21, 4.55, 2.52], ["Si", -12.7, 7.93, -5.61], ["Si", -3.44, 2.7, -8.72], ["Si", -10.45, 9.82, -0.82], ["Si", -10.7, 8.1, -3.69], ["Si", -8.24, -2.6, -5.68], ["Si", -8.2, -0.83, -2.6], ["Si", -5.92, 6.34, -13.11], ["Si", -5.64, -2.69, -3.63], ["Si", -9.33, 0.96, -7.75], ["Si", -4.72, 2.72, -10.91], ["Si", -8.08, 1.08, -12.04], ["Si", -8.1, 2.95, -8.82], ["Si", -5.98, 2.8, -6.97], ["Si", -6.04, 0.84, -9.81], ["Si", -7.05, 2.78, -4.76], ["Si", -4.68, 2.67, -4.68], ["Si", -8.15, 0.74, -5.59], ["Si", -8.35, 2.61, -2.5], ["Si", -5.77, 2.82, -0.71], ["Si", -5.99, 0.78, -3.56], ["Si", -7.05, 2.65, 1.63], ["Si", -8.18, 0.8, 0.41], ["Si", -8.25, 9.73, -8.68], ["Si", -6.04, 9.75, -7.0], ["Si", -5.91, 8.03, -9.67], ["Si", -4.71, 6.21, -10.86], ["Si", -8.11, 4.53, -12.03], ["Si", -8.24, 6.27, -8.98], ["Si", -5.46, 6.24, -6.63], ["Si", -6.11, 4.54, -9.61], ["Si", -9.41, 4.76, -1.76], ["Si", -8.53, 4.63, -5.71], ["Si", -7.86, 6.43, -2.76], ["Si", -5.99, 6.32, -0.62], ["Si", -6.1, 4.66, -3.6], ["Si", -7.03, 6.27, 1.62], ["Si", -8.32, 4.43, 0.48], ["Si", -8.28, 6.2, 3.78], ["Si", -15.27, 6.28, -13.16], ["Si", -5.7, 4.46, 2.72], ["Si", -7.12, 9.8, -4.77], ["Si", -14.05, 2.68, -11.06], ["Si", -8.53, 7.93, -5.79], ["Si", -8.47, 9.85, -2.56], ["Si", -14.92, 2.58, -6.78], ["Si", -5.92, 7.92, -3.68], ["Si", -8.19, 7.98, 0.25], ["Si", -17.55, 2.52, -2.62], ["Si", -15.02, 2.56, -0.47], ["Si", -15.22, 1.07, -3.54], ["Si", -14.03, 6.24, -10.92], ["Si", -8.41, 11.77, -5.78], ["Si", -17.14, 6.15, -8.85], ["Si", -15.3, 6.01, -6.73], ["Si", -15.18, 4.45, -9.77], ["Si", -2.31, 2.58, -4.68], ["Si", -18.65, 2.73, -4.77], ["Si", -3.53, 0.73, -5.84], ["Si", -3.6, 2.73, -2.44], ["Si", -10.38, -4.41, -6.83], ["Si", -1.14, 0.72, -3.48], ["Si", -11.81, -4.27, -4.76], ["Si", -9.32, -4.52, -4.58], ["Si", -3.6, 0.88, 0.42], ["Si", -13.15, 2.69, -15.09], ["Si", -10.11, 2.61, -13.14], ["Si", -10.7, 0.92, -16.03], ["Si", -3.38, 4.52, -11.97], ["Si", -3.38, 6.33, -8.72], ["Si", -10.73, -0.73, -13.16], ["Si", -1.22, 4.51, -9.9], ["Si", -9.31, -0.86, -11.09], ["Si", -3.5, 4.58, -5.8], ["Si", -12.44, -0.88, -8.81], ["Si", -10.53, -0.98, -6.67], ["Si", -10.57, -2.62, -9.69], ["Si", -13.19, -2.47, -5.86], ["Si", -12.88, -1.14, -2.69], ["Si", -10.59, 6.04, -12.99], ["Si", -10.54, -2.54, -3.56], ["Si", -11.62, 2.72, -10.98], ["Si", -12.8, 0.71, -12.0], ["Si", -12.9, 2.51, -8.8], ["Si", -10.44, 2.74, -6.58], ["Si", -10.53, 0.9, -9.84], ["Si", -17.38, 0.75, 0.51], ["Si", -7.99, 2.66, -14.95], ["Si", -6.0, 2.9, -13.05], ["Si", -15.35, 8.17, -9.97], ["Si", -6.99, -2.73, -7.81], ["Si", -17.35, 4.47, -5.93], ["Si", -8.13, -0.83, -8.87], ["Si", -5.83, -0.73, -6.66], ["Si", -15.16, 4.45, -3.84], ["Ni", -13.91, 0.83, -1.62], ["Ni", -11.7, 2.61, -4.68], ["Ni", -9.25, 2.69, -4.63], ["Ni", -9.35, 2.6, 1.54], ["Ni", -11.8, 8.08, -7.78], ["Ni", -13.88, 4.45, -7.79], ["Ni", -11.78, 6.24, -10.96], ["Ni", -9.35, 6.32, -11.05], ["Ni", -14.15, 4.52, -1.62], ["Ni", -11.74, 6.17, -4.65], ["Ni", -9.4, 6.33, -4.41], ["Ni", -11.65, 4.45, -1.54], ["Ni", -4.58, 4.57, -13.99], ["Ni", -11.67, 6.11, 1.56], ["Ni", -9.24, 6.32, 1.5], ["Ni", -4.73, 0.97, -7.85], ["Ni", -11.82, 9.86, -4.68], ["Ni", -9.34, 9.84, -4.7], ["Ni", -11.72, 8.01, -1.58], ["Ni", -9.3, 4.49, -14.06], ["Ni", -7.0, -1.01, -4.61], ["Ni", -4.68, -0.81, -4.64], ["Ni", -6.97, 4.59, -14.21], ["Ni", -6.93, 2.8, -10.88], ["Ni", -7.14, 0.97, -7.74], ["Ni", -9.49, 0.81, -1.56], ["Ni", -7.07, 1.0, -1.55], ["Ni", -9.41, 7.97, -7.89], ["Ni", -4.76, 2.69, 1.47], ["Ni", -7.05, 7.72, -7.57], ["Ni", -9.48, 4.59, -7.81], ["Ni", -6.94, 6.29, -10.95], ["Ni", -7.07, 4.83, -7.51], ["Ni", -7.03, 6.28, -4.99], ["Ni", -4.59, 6.21, -4.42], ["Ni", -7.17, 4.5, -1.55], ["Ni", -9.52, 11.58, -7.76], ["Ni", -14.18, -0.8, -4.65], ["Ni", -7.1, 11.57, -7.87], ["Ni", -9.37, 7.92, -1.76], ["Ni", -6.98, 8.27, -1.66], ["Ni", -18.68, 0.87, -1.47], ["Ni", -16.43, 2.67, -4.77], ["Ni", -14.04, 2.62, -4.71], ["Ni", -16.32, 0.93, -1.52], ["Ni", -9.31, -2.38, -14.07], ["Ni", -16.23, 6.18, -11.0], ["Ni", -16.29, 4.14, -7.85], ["Ni", -4.71, 0.93, -1.58], ["Ni", -2.34, 0.96, -1.52], ["Ni", -4.67, 8.02, -7.77], ["Ni", -11.67, 1.23, -14.01], ["Ni", -4.67, 4.48, -7.84], ["Ni", -2.44, 6.33, -10.91], ["Ni", -9.31, -0.74, -16.85], ["Ni", -2.32, 4.47, -7.81], ["Ni", -4.7, 4.73, -1.8], ["Ni", -11.51, -0.9, -10.95], ["Ni", -11.69, -2.74, -7.65], ["Ni", -14.07, 4.47, -13.94], ["Ni", -11.76, -0.91, -4.72], ["Ni", -9.38, -0.92, -4.65], ["Ni", -11.67, 4.19, -14.11], ["Ni", -13.96, 0.65, -7.97], ["Ni", -9.38, 2.7, -10.92], ["Ni", -11.54, 0.94, -7.7], ["Ni", -9.25, 0.71, -14.2], ["Ni", -7.05, -4.36, -4.7], ["Ni", -13.91, 2.64, 1.55], ["Ni", -6.84, 0.88, -14.0], ["Ni", -9.23, -2.61, -7.8], ["Ni", -7.11, -0.86, -10.93], ["Ni", -14.08, 6.3, -4.68]]}, "notes_on_the_results": {"doubts": ["In the relaxation up to 18 of a cell's atoms on sites moved by over 0.6 Å, so many of its defects may have changed their form, and the name says only how they began.", "A cell changed its shape by 12%, which a film's surroundings might not allow. So it may no longer have the named structure."]}, "run_times": ["relaxations with the learned potential PET-MAD, and not DFT, 4 runs (192 atoms): 35 to 138 s each on 4 vCPUs (AMD EPYC).", "PBEsol test for moments, in VASP, 4 runs (192 atoms): 892 to 1,596 s each on 32 vCPUs (AMD EPYC, Intel Xeon).", "PBEsol relaxation, in VASP, 7 runs (192 atoms): 1,299 to 4,887 s each on 32 vCPUs (AMD EPYC, Intel Xeon).", "r²SCAN single point with optical matrix elements, in VASP, 6 runs (192 atoms): 1,381 to 3,083 s each on 32 vCPUs (AMD EPYC, Intel Xeon).", "PBEsol single point with optical matrix elements, in VASP, 6 runs (192 atoms): 1,241 to 1,924 s each on 32 vCPUs (AMD EPYC).", "LDA single point with optical matrix elements, in VASP, 6 runs (192 atoms): 884 to 1,644 s each on 32 vCPUs (AMD EPYC, Intel Xeon)."]}